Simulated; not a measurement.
{"material": "amorphous Zr₆₁Al₃₉ oxynitride with 44% N", "nominal_atomic_percent": {"Al": 15.73, "N": 26.25, "O": 33.41, "Zr": 24.6}, "how_its_cells_were_made": "The learned potential PET-MAD-S 1.6 cooled 6 melts of about 99 atoms (starting temperature 3500 to 4200 K) at 77 to 260 K/ps, with its pressure corrected to DFT's, to 45% of their starting temperature, and then to 300 K in a few ps. VASP, in r²SCAN+rVV10 without spin, then relaxed each glass's atoms and volume at 0 K. Springs kept the hot anions from pairing. So fast a quench leaves more disorder than a real glass has, and the composition may really crystallise or unmix.", "cell": "Number 5 of 6. One cell's values scatter about the glass's.", "atoms_in_the_cell": {"Al": 16, "N": 26, "O": 33, "Zr": 24}, "structure": {"method": "A learned potential's quench, last relaxed in r²SCAN+rVV10 by our DFT code.", "cubic_cell_side_angstrom": 10.598, "positions_angstrom": {"Al": [[4.75, 5.63, 9.54], [6.33, 5.26, 7.11], [5.2, 4.26, 1.82], [8.85, 7.01, 8.12], [8.16, 3.75, 3.01], [4.92, 7.26, 4.35], [7.55, 0.66, 1.12], [9.42, 9.69, 5.53], [8.88, 4.09, 7.9], [3.28, 4.93, 3.95], [10.38, 8.65, 2.73], [5.06, 7.05, 1.61], [6.0, 4.61, 4.41], [4.58, 10.02, 1.32], [3.76, 1.9, 0.24], [8.8, 8.77, 0.24]], "N": [[2.34, 2.79, 6.54], [1.42, 0.0, 7.49], [8.19, 5.61, 7.12], [6.07, 0.15, 2.16], [5.96, 1.3, 5.37], [6.11, 8.6, 4.71], [7.96, 7.47, 9.66], [1.31, 7.44, 2.98], [0.47, 1.7, 1.55], [10.52, 5.81, 4.76], [6.8, 7.57, 1.7], [4.68, 5.84, 3.04], [9.24, 4.6, 1.71], [1.54, 6.07, 0.69], [2.52, 1.48, 9.55], [5.99, 4.91, 0.27], [3.36, 1.0, 4.01], [6.35, 3.43, 2.96], [1.73, 4.22, 3.26], [5.62, 6.62, 8.25], [9.49, 8.21, 6.72], [4.46, 8.82, 7.57], [5.27, 3.94, 8.11], [0.4, 9.8, 4.46], [3.87, 3.01, 1.7], [0.78, 1.97, 4.41]], "O": [[4.35, 3.68, 4.65], [3.13, 0.47, 1.22], [10.48, 6.75, 8.79], [4.7, 9.65, 10.18], [10.37, 3.58, 7.14], [3.14, 5.62, 8.62], [8.33, 0.15, 4.48], [8.97, 2.88, 4.39], [8.87, 10.01, 1.83], [5.34, 1.78, 10.15], [0.68, 3.68, 9.75], [3.44, 7.86, 5.06], [6.61, 3.77, 5.91], [1.97, 9.01, 9.76], [7.64, 5.36, 4.0], [4.11, 0.75, 7.02], [8.99, 8.22, 3.94], [2.5, 5.55, 5.46], [5.39, 6.01, 5.64], [1.86, 7.64, 7.12], [10.25, 1.42, 9.45], [9.54, 7.52, 1.36], [8.54, 4.32, 9.65], [7.9, 2.49, 7.88], [6.92, 9.92, 7.75], [9.17, 0.49, 6.8], [4.06, 8.5, 2.1], [0.86, 9.42, 1.5], [8.46, 2.02, 2.07], [4.17, 6.91, 0.11], [7.48, 9.98, 10.33], [7.96, 1.81, 10.36], [9.92, 9.59, 9.65]], "Zr": [[8.49, 0.48, 8.76], [6.49, 3.25, 9.57], [9.87, 1.1, 3.32], [0.45, 5.6, 2.42], [9.66, 2.96, 0.4], [0.52, 8.79, 8.05], [1.0, 0.28, 0.12], [4.5, 2.72, 6.5], [5.57, 9.95, 6.21], [2.2, 2.21, 2.69], [5.26, 1.67, 3.42], [6.05, 8.51, 9.11], [1.91, 0.56, 5.35], [8.74, 6.53, 5.21], [7.95, 6.11, 0.65], [7.22, 9.05, 3.09], [0.93, 3.87, 5.35], [3.83, 6.91, 7.04], [1.19, 2.15, 8.13], [7.84, 1.95, 5.8], [1.3, 5.51, 9.43], [2.27, 7.91, 1.08], [1.37, 7.4, 5.02], [3.32, 10.27, 8.59]]}}, "density": {"method": "The volume that VASP's r²SCAN+rVV10 gave after the learned potential's quench.", "known_error": "It was 4% from the measured density (root mean square) in 45 oxide glasses and dense films.", "g_per_cm3": 4.9}, "thermal_conductivity": {"method": "Calculated by the harmonic theory of Allen and Feldman, in r²SCAN+rVV10 without spin, by our plane-wave PAW DFT code. That relaxed the cell's atoms again at its volume, to 0.003 eV/Å, and found its force constants by perturbation theory, at 500 eV and Γ. They were interpolated to 4×4×4 wavevectors, with the long-ranged forces of the Born charges. A mode's diffusivity sums its couplings to the others by the heat flux, and we gave that sum's delta function a Gaussian's standard deviation of 1.3 meV, which is four spacings of the lower half of the modes. The modes have Bose–Einstein statistics, and the structure is frozen at every temperature. Anharmonicity, the long free paths of sound waves, any electrons' heat and a film's interfaces are left out.", "known_error": "It usually reads low, and it failed its check on films. For about 55 bulk oxide glasses at room temperature, it gave a median 0.8 of the measured value, and 0.65 to 1.1 for eight in ten. About a quarter of those were measured as diffusivities, which we multiplied by our own heat capacities. For 19 oxide and nitride films the median was 0.8 too, but that range was 0.5 to 1.6, and it predicted the changes between one laboratory's films no better than assuming none. In–Zn and In–Ga–Zn oxides read 0.45 to 0.75, and no oxide of Hf or Zr could be checked. Other temperatures are nearly unchecked, and the cold values can be much lower still, as Si₃N₄'s was at 100 K.", "at_300_k_w_per_m_k": 1.05, "along_x_y_and_z_at_300_k_w_per_m_k": [1.06, 1.01, 1.09], "by_temperature_w_per_m_k": {"100 K": 0.464, "150 K": 0.682, "200 K": 0.846, "250 K": 0.966, "300 K": 1.05, "400 K": 1.16, "500 K": 1.23, "600 K": 1.26}}, "dielectric_response": {"method": "Perturbation theory in r²SCAN+rVV10 by our DFT code, on a shifted 2×2×2 mesh, with the ions' part from the harmonic modes at Γ. One soft mode can dominate that part in a cell.", "known_error": "These weren't themselves checked against measurements. In 356 oxide cells both constants were a median 2% above those of a method in VASP, whose static constant erred by about 25% against measured oxides. That one was 1.6 to 1.8 times too high for five of nine films with much La or Zr, and only 0.4 to 0.6 of the four highest measured constants, those of Nb₂O₅, SrTa₂O₆, LaLuO₃ and a bismuth borate.", "electronic_dielectric_constant": 5.4, "static_dielectric_constant": 20.6, "mean_born_charges_e": {"Al": 2.91, "N": -3.11, "O": -2.52, "Zr": 4.89}}, "notes_on_the_results": {"remarks": ["1 of the 6 melts showed Bragg peaks at first, and ended amorphous only when cooled again, faster."]}, "run_times": ["r²SCAN+rVV10 relaxation, perturbation theory with a field and Allen–Feldman sums in our DFT code (99 atoms): 459 s on 16 vCPUs (AMD EPYC)."]}